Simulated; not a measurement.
{"formula": "C15H17AgN2O2S", "space_group": "P-1", "property": "effective masses", "method": {"name": "r²SCAN+rVV10 without spin–orbit coupling or phonons, as the bare bands' conductivity masses, averaged over each edge's carriers at 300 K", "program": "The DFT code and BoltzTraP2 26.3.1"}, "notes": ["A carrier's mass is the harmonic mean over directions.", "The distance to the next band is the least at one k-point, among the states within 0.1 eV of the edge.", "A density-of-states mass gives the effective density of states at 300 K, and can lie under the conductivity mass where a band isn't parabolic.", "Values are capped at 50 mₑ. A heavier mass is only rough, and the interpolation's noise can make it far too light.", "Coordinates of k are in the reciprocal axes of the conventional cell.", "The remaining notes are on the crystal's structure and ground state.", "r²SCAN+rVV10 puts Cu's and Ag's filled d levels too high, so such a compound's gap is typically 0.6 to 1.1 eV too narrow, and can close."], "caution": "Some of these results are doubtful; see the notes after them.", "structure": {"cell": {"a": 7.856, "b": 8.093, "c": 12.259, "alpha": 96.24, "beta": 95.49, "gamma": 108.18}, "sites": [["Ag", "1a", 0, 0, 0], ["Ag", "1d", 0.5, 0, 0], ["C", "2i", 0.0127, 0.5767, 0.1649], ["C", "2i", 0.0387, 0.2002, 0.4218], ["C", "2i", 0.1272, 0.7358, 0.874], ["C", "2i", 0.135, 0.5709, 0.8299], ["C", "2i", 0.159, 0.3934, 0.0765], ["C", "2i", 0.1623, 0.5596, 0.1191], ["C", "2i", 0.1551, 0.809, 0.5775], ["C", "2i", 0.1921, 0.7107, 0.4872], ["C", "2i", 0.2965, 0.5512, 0.7814], ["C", "2i", 0.3001, 0.9067, 0.6601], ["C", "2i", 0.3586, -0.002, 0.2664], ["C", "2i", 0.3651, 0.7072, 0.4758], ["C", "2i", 0.4029, 0.5996, 0.3799], ["C", "2i", 0.4948, 0.1922, 0.4423], ["C", "2i", 0.4777, 0.9058, 0.6505], ["O", "2i", 0.0854, 0.0375, 0.7669], ["O", "2i", 0.4132, 0.1766, 0.8213], ["N", "2i", 0.0172, 0.25, 0.079], ["N", "2i", 0.2716, 0.8913, 0.8774], ["H", "2i", 0.0076, 0.7058, 0.1961], ["H", "2i", 0.0548, 0.0717, 0.4251], ["H", "2i", 0.0912, 0.2441, 0.347], ["H", "2i", 0.1216, 0.2916, 0.4934], ["H", "2i", 0.08, 0.6333, 0.4244], ["H", "2i", 0.2696, 0.3719, 0.0369], ["H", "2i", 0.2796, 0.6719, 0.1154], ["H", "2i", 0.2442, 0.0387, 0.2862], ["H", "2i", 0.2839, 0.5608, 0.6928], ["H", "2i", 0.3219, 0.8566, 0.2661], ["H", "2i", 0.2787, 0.5173, 0.328], ["H", "2i", 0.3101, 0.4234, 0.7912], ["H", "2i", 0.3585, 0.1915, 0.4502], ["H", "2i", 0.3806, 0.0214, 0.1817], ["H", "2i", 0.4202, 0.6552, 0.8199], ["H", "2i", 0.4869, 0.6833, 0.328], ["H", "2i", 0.5234, 0.4858, 0.5918], ["S", "2i", 0.2619, 0.0163, 0.7854]], "relaxed_in": "r²SCAN+rVV10", "starting_structure": "a measured one from the Crystallography Open Database"}, "values": {"electron_mass_mₑ": 9.7, "electron_masses_by_direction_mₑ": {"at 11° from the normal to the bc plane": 3.9, "at 7° from b": 20, "normal to the ab plane": "over 50"}, "electron_density_of_states_mass_mₑ": 6.7, "effective_density_of_conduction_states_at_300_K_per_cm3": 4.4e+20, "conduction_bottom_at": "zone-boundary point k = (0.5, 0, −0.5)", "distance_to_the_next_conduction_band_eV": 0.1, "hole_mass_mₑ": 5.4, "hole_masses_by_direction_mₑ": {"at 4° from a": 2.2, "at 9° from c": 13, "at 2° from the normal to the ac plane": 31}, "hole_density_of_states_mass_mₑ": 5.1, "effective_density_of_valence_states_at_300_K_per_cm3": 2.9e+20, "valence_top_at": "Γ", "distance_to_the_next_valence_band_eV": 0.21}, "ground_state": {"method": "r²SCAN+rVV10", "program": "dft", "energy_above_hull_meV_per_atom": 203, "magnetic_order": "none"}, "notes_on_the_results": {"notes": ["Electrons, whose edge lies at the zone-boundary point k = (0.5, 0, −0.5): 3.89 mₑ at 11° from the normal to the bc plane, 20.1 at 7° from b and 310 normal to the ab plane, with a harmonic mean of 9.67. Their density-of-states mass, with all bands and valleys, is 6.73 mₑ. At the edge's own wavevector, the next band lies 0.27 eV higher. Among the states within 0.1 eV of the edge, that vertical distance falls to about 0.10 eV.", "The remaining notes are on the crystal's structure and ground state.", "Its volume ends 7% smaller than in the measured structure from which it began. The calculation leaves out thermal and zero-point expansion."], "on_the_method": {"known_error": "We have no test on bands as narrow as its electrons' and holes', whose masses depend strongly on the functional, and whose real carriers often hop as small polarons."}}, "run_times": {"this_property": ["r²SCAN+rVV10 single point with band energies, 5 runs (76 atoms, 18 k-points): from 15 s (bands at 7 k-points) to 75 s (bands at 320 k-points) on 16 vCPUs (AMD EPYC), summing to 4.3 min.", "BoltzTraP2, band interpolation and Boltzmann transport (76 atoms, 5 bands, 304 irreducible k-points): 4 s on 4 vCPUs (AMD EPYC).", "Together these used 69 vCPU-minutes."]}}